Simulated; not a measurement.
{"formula": "C13H14Cl2N2Zn", "space_group": "P2_1/m", "property": "band gap under pressure", "method": {"name": "r²SCAN+rVV10, from cells of slightly less and more volume with the shape and atoms relaxed, at 0 K", "program": "dft", "known_error": "In our tests of r²SCAN on nine mostly stiff crystals without moments, the gap's dE/d ln V was on average 1.0 eV from the measured one and its dE/dP 7 meV per GPa, though a soft crystal's error per GPa can be many times that."}, "notes": ["Its molecules, chains or layers are only weakly bound to one another, so the modulus, and any slope per GPa, is rough.", "The remaining notes are on the crystal's structure and ground state.", "The gap in r²SCAN+rVV10 is typically 20 to 30% too narrow, by our tests."], "structure": {"cell": {"a": 5.029, "b": 12.761, "c": 10.31, "beta": 93.26}, "sites": [["N", "4f", 0.2572, 0.1177, 0.2383], ["H", "2e", 0.0278, 0.25, 0.8368], ["H", "2e", 0.8882, 0.25, 0.676], ["H", "4f", 0.032, 0.1454, 0.0681], ["H", "4f", 0.1807, 0.5794, 0.4489], ["H", "4f", 0.2697, 0.0058, 0.9055], ["H", "4f", 0.2883, 0.1546, 0.6037], ["H", "4f", 0.4174, 0.1485, 0.7672], ["H", "4f", 0.4604, 0.079, 0.41], ["Zn", "2e", 0.4751, 0.25, 0.2182], ["C", "2e", 0.0767, 0.25, 0.7347], ["C", "4f", 0.0583, 0.094, 0.1515], ["C", "4f", 0.0694, 0.0555, 0.7251], ["C", "4f", 0.1089, 0.5092, 0.8333], ["C", "4f", 0.1412, 0.5306, 0.3638], ["C", "4f", 0.2341, 0.151, 0.7051], ["C", "4f", 0.2969, 0.056, 0.343], ["Cl", "2e", 0.5574, 0.25, 0.007], ["Cl", "2e", 0.7689, 0.25, 0.3899]], "relaxed_in": "r²SCAN+rVV10", "starting_structure": "a measured one from the Crystallography Open Database"}, "values": {"gap_slope_with_pressure_meV_per_GPa": -121, "gap_slope_with_log_volume_eV": 1.44, "least_direct_gap_slope_with_log_volume_eV": 1.02, "hydrostatic_bulk_modulus_GPa": 11.9}, "ground_state": {"method": "r²SCAN+rVV10", "program": "dft", "energy_above_hull_meV_per_atom": 150, "band_gap_eV": 3.96, "magnetic_order": "none"}, "notes_on_the_results": {"notes": ["With 2% less and more volume (steps of 0.02 in ln V), and the shape and atoms relaxed, the pressure changes by +0.26 and −0.22 GPa, which is a bulk modulus of 11.9 GPa. Each 1% of volume changes a by 0.60%, b by 0.07% and c by 0.34%, and the angles too.", "The r²SCAN+rVV10 gap changes by −32 meV when squeezed and by +26 meV when stretched, so dE/d ln V is 1.44 eV and dE/dP is −121.0 meV per GPa.", "The least direct gap changes by −21 meV when squeezed and by +20 meV when stretched, so its dE/d ln V is 1.02 eV and its dE/dP is −85.4 meV per GPa.", "The remaining notes are on the crystal's structure and ground state.", "Its volume ends 7% smaller than in the measured structure from which it began. The calculation leaves out thermal and zero-point expansion."]}, "run_times": {"this_property": ["r²SCAN+rVV10 relaxation in a fixed cell, 9 runs (64 atoms, 64 k-points): from 32 s (1 step) to 80 s (8 steps) on 16 vCPUs, summing to 8.7 min.", "r²SCAN+rVV10 single point with band energies, 3 runs (64 atoms, 20 k-points): from 14 s to 31 s (both of those: bands at 33 k-points) on 16 vCPUs, summing to 62 s.", "Together these used 2.6 vCPU-hours."]}}